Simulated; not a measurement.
{"material": "R-3m SrSn₂As₂(0001) on C2/m Ni₃Sn₄(001)", "family": "joints between two conductors", "design": {"substrate": "Ni3Sn4", "film": "SrSn2As2", "fit": 1}, "method": "One abrupt interface between two stoichiometric slabs in vacuum, at 0 K, with the film strained to the substrate. Indices are on the axes of each space group's standard setting. Each crystal was relaxed beforehand in r²SCAN+rVV10 in VASP. The learned potential PET-MAD ranked its faces and endings, and with D3 chose the arrangement, and but for magnetic metals and some other magnets set the film's thinning and inner displacements and each slab's far face, which DFT holds as they are. r²SCAN+rVV10 in our DFT code (PAW, 480 eV, dipole correction) relaxed up to 6 Å on each side of the interface, and the same atoms of each slab alone, for up to three pairs of endings. The values are those of the pair with the highest work of separation less the cost of its two cuts, which is the potential's less what the bare slabs gain in DFT.", "check_against_measurements": {"summary": "The works were compared with published values for 30 pairs. The 6 pairs of solid elements, whose values rest on estimated surface energies, were 0.27 J/m² off (root mean square), but the 24 of a metal on a carbide, nitride or boride, mostly measured as liquid drops and then raised by 28% (the median by which the solid metals' calculated surface energies exceed their liquids' measured surface tensions), were 1.3 J/m² too high on average, and their differences hardly beat predicting none (1.15 against 1.26 J/m²). The work functions of 41 faces, nearly all of elements, were 0.31 eV off, and 0.11 eV too low on average. Works between other compounds, and the distance, are unchecked. About a fifth of the library was added after this comparison: most of its magnets, ordered alloys and semimetals, every crystal of over 24 atoms, and those with Pr, Nd or a noble gas.", "properties": {"work of separation": {"bar": "missed, with an error in a change of 1.18 J/m², against a bar of 0.45 and 1.44 for predicting no change", "least_change_taken_as_resolved": "1.45 J/m²"}, "contact potential": {"bar": "missed, with an error in a change of 0.41 eV, against a bar of 0.30 and 0.82 for predicting no change", "least_change_taken_as_resolved": "0.45 eV"}}}, "warnings": ["Nothing tests how far the two crystals would react in time, or whether this interface could be grown. Other faces, endings or oxygen contents can give very different values."], "caution": "Some of these results are doubtful; see the notes after them.", "substrate": {"formula": "Ni3Sn4", "space_group": "C2/m", "lattice_lengths_A": [12.135, 4.041, 5.201], "face": "(001)", "cells_in_the_ending": 1, "outer_planes_before_relaxing": "NiSn, Sn at 0.7 Å, Ni at 1.7 Å, Sn at 2.6 Å", "on_the_relaxed_bare_face": "each element's outermost atom lies at a depth of 0.0 Å for Sn and 0.1 Å for Ni", "bare_work_function_eV": 4.43}, "film": {"formula": "SrSn2As2", "space_group": "R-3m", "lattice_lengths_A": [4.23, 4.23, 26.685], "face": "(0001)", "cells_in_the_ending": 1, "outer_planes_before_relaxing": "Sn, As at 1.4 Å", "on_the_relaxed_bare_face": "each element's outermost atom lies at a depth of 0.0 Å for Sn, 1.4 Å for As and 3.4 Å for Sr", "note": "The lattice lengths are the unstrained crystal's, and the bare levels the strained film's.", "bare_work_function_eV": 3.75}, "fit": "5 cells of SrSn₂As₂(0001) on 3 of Ni₃Sn₄(001), with [1-210] along [010], in 73.6 Å² and 113 atoms; the film is strained by −0.6% and −4.5% in the plane and +3.0% along its normal", "values": {"work_of_separation_J_per_m2": 0.92, "shortest_distance_across_A": 2.53, "contact_potential_eV": -0.69}, "standard_errors": {"contact_potential_eV": 0.14}, "definitions": {"work_of_separation_J_per_m2": "The energy to part the interface into two relaxed slabs, with the film still strained.", "shortest_distance_across_A": "The shortest distance between an atom of the substrate and one of the film.", "contact_potential_eV": "The film's work function less the substrate's, on the bare faces that join.", "standard_errors": "Rough allowances for tied endings, a field in a slab, charge in r²SCAN's bands or a semimetal's gap on the k-mesh. They aren't statistical, and leave out the method's own error."}, "search": ["the learned potential PET-MAD, with D3's dispersion, relaxed 32 placings, and has a work of separation of 1.00 J/m² for this one", "Ni₃Sn₄ ends, before relaxing and in one cell of its face, in NiSn, Sn at 0.7 Å, Ni at 1.7 Å, Sn at 2.6 Å", "SrSn₂As₂ ends, before relaxing and in one cell of its face, in Sn, As at 1.4 Å"], "other_endings": [], "bonding": "shortest distance across 2.53 Å (Sn–Ni, the film's atom first); contacts within 1.17 times their covalent radii and 0.7 Å of both atoms' shortest: Sn–Ni 4.1 per nm² at 2.53–2.62 Å, Sn–Sn 6.8 per nm² at 2.89–3.21 Å", "structure": {"cell_A": [[4.041, 0.0, 0.0], [-2.02, 18.203, 0.0], [0.0, 0.0, 44.8]], "symbols": "Ni Sn Sn Ni Sn Sn Ni Ni Sn Sn Ni Sn Sn Ni Ni Sn Sn Ni Sn Sn Ni Ni Sn Sn Ni Sn Sn Ni Ni Sn Sn Ni Sn Sn Ni Ni Sn Sn Ni Sn Sn Ni Ni Sn Sn Ni Sn Sn Ni Ni Sn Sn Ni Sn Sn Ni Ni Sn Sn Ni Sn Sn Ni Sn As Sr As Sn Sn As Sr As Sn Sn As Sr As Sn Sn As Sr As Sn Sn As Sr As Sn Sn As Sr As Sn Sn As Sr As Sn Sn As Sr As Sn Sn As Sr As Sn Sn As Sr As Sn", "substrate_atoms": 63, "positions_from_the_learned_potential_A": [[-0.0, 0.56, 6.71], [2.02, 2.15, 6.63], [-0.0, 5.04, 7.09], [-0.0, 2.74, 8.14], [0.0, 0.36, 9.16], [2.02, 3.19, 9.68], [0.0, 4.87, 9.85], [2.02, 5.28, 11.48], [2.02, 0.92, 11.6], [0.0, 3.71, 12.23], [0.0, 1.36, 13.17], [2.02, 5.09, 14.11], [2.02, 1.81, 14.75], [0.0, 3.52, 14.86], [2.06, 3.92, 16.45], [0.06, 5.61, 16.61], [0.05, 2.35, 17.18], [0.03, 0.05, 18.28], [2.15, 3.77, 19.06], [2.09, 0.67, 19.75], [0.11, 2.32, 19.74], [2.02, 6.63, 6.71], [-0.0, 8.22, 6.63], [2.02, 11.11, 7.09], [2.02, 8.8, 8.14], [2.02, 6.43, 9.16], [-0.0, 9.26, 9.68], [2.02, 10.94, 9.85], [-0.0, 11.34, 11.48], [0.0, 6.98, 11.6], [2.02, 9.78, 12.23], [2.02, 7.43, 13.17], [-0.0, 11.15, 14.11], [-0.0, 7.88, 14.75], [2.02, 9.58, 14.86], [-0.02, 9.98, 16.5], [1.96, 11.66, 16.64], [2.03, 8.44, 17.23], [2.11, 6.08, 18.13], [0.04, 9.76, 19.26], [0.12, 6.46, 19.74], [2.13, 8.12, 19.74], [-0.0, 12.7, 6.71], [2.02, 14.29, 6.63], [-0.0, 17.17, 7.09], [-0.0, 14.87, 8.14], [0.0, 12.5, 9.16], [2.02, 15.33, 9.68], [0.0, 17.0, 9.85], [2.02, 17.41, 11.48], [2.02, 13.05, 11.6], [-0.0, 15.84, 12.23], [0.0, 13.5, 13.17], [2.02, 17.22, 14.11], [2.02, 13.95, 14.75], [0.0, 15.65, 14.86], [2.0, 16.06, 16.49], [0.0, 17.74, 16.68], [-0.07, 14.5, 17.24], [-0.12, 12.11, 18.21], [1.82, 15.93, 19.21], [1.84, 12.66, 19.69], [-0.22, 14.31, 19.76], [0.67, 3.94, 38.17], [0.67, 6.35, 36.74], [2.68, 5.1, 34.77], [0.67, 3.86, 32.75], [2.68, 2.65, 31.35], [2.69, 5.06, 29.03], [0.67, 3.85, 27.63], [0.56, 6.24, 25.56], [2.35, 5.04, 23.28], [0.26, 4.08, 21.64], [2.69, 0.3, 38.17], [2.69, 2.71, 36.74], [0.66, 1.46, 34.77], [2.69, 0.22, 32.75], [-1.36, 17.21, 31.35], [0.67, 1.42, 29.03], [2.69, 0.21, 27.63], [2.68, 2.64, 25.59], [0.69, 1.35, 23.69], [2.72, 0.11, 22.5], [-1.35, 14.86, 38.17], [-1.35, 17.27, 36.74], [0.66, 16.03, 34.77], [-1.35, 14.79, 32.75], [0.66, 13.57, 31.35], [0.67, 15.98, 29.03], [-1.35, 14.77, 27.63], [-1.27, 17.16, 25.69], [1.01, 15.82, 23.57], [-0.92, 14.62, 22.15], [0.67, 11.22, 38.17], [0.67, 13.63, 36.74], [-1.36, 12.39, 34.77], [0.67, 11.14, 32.75], [2.68, 9.93, 31.35], [-1.35, 12.34, 29.03], [0.67, 11.13, 27.63], [0.7, 13.52, 25.7], [-1.27, 12.32, 23.66], [0.74, 11.12, 22.24], [2.69, 7.58, 38.17], [2.69, 9.99, 36.74], [0.66, 8.75, 34.77], [2.69, 7.5, 32.75], [0.66, 6.29, 31.35], [0.67, 8.7, 29.03], [2.69, 7.49, 27.63], [2.62, 9.9, 25.67], [0.49, 8.71, 23.63], [2.44, 7.59, 22.18]], "relaxed_positions_A": [[-0.0, 0.56, 6.71], [2.02, 2.15, 6.63], [-0.0, 5.04, 7.09], [-0.0, 2.74, 8.14], [0.0, 0.36, 9.16], [2.02, 3.19, 9.68], [0.0, 4.87, 9.85], [2.02, 5.28, 11.48], [2.02, 0.92, 11.6], [0.0, 3.71, 12.23], [0.0, 1.36, 13.17], [2.02, 5.09, 14.11], [2.02, 1.81, 14.75], [0.0, 3.52, 14.86], [2.07, 3.95, 16.45], [0.06, 5.63, 16.62], [0.06, 2.37, 17.2], [0.05, 0.05, 18.27], [2.14, 3.78, 19.06], [2.1, 0.68, 19.75], [0.11, 2.31, 19.74], [2.02, 6.63, 6.71], [-0.0, 8.22, 6.63], [2.02, 11.11, 7.09], [2.02, 8.8, 8.14], [2.02, 6.43, 9.16], [-0.0, 9.26, 9.68], [2.02, 10.94, 9.85], [0.0, 11.34, 11.48], [0.0, 6.98, 11.6], [2.02, 9.78, 12.23], [2.02, 7.43, 13.17], [0.0, 11.15, 14.11], [0.0, 7.88, 14.75], [2.02, 9.58, 14.86], [-0.02, 10.0, 16.52], [1.96, 11.67, 16.65], [2.02, 8.46, 17.26], [2.11, 6.09, 18.13], [0.01, 9.75, 19.29], [0.11, 6.45, 19.76], [2.1, 8.11, 19.76], [-0.0, 12.7, 6.71], [2.02, 14.29, 6.63], [-0.0, 17.17, 7.09], [-0.0, 14.87, 8.14], [0.0, 12.5, 9.16], [2.02, 15.33, 9.68], [0.0, 17.0, 9.85], [2.02, 17.41, 11.48], [2.02, 13.05, 11.6], [0.0, 15.84, 12.23], [0.0, 13.5, 13.17], [2.02, 17.22, 14.11], [2.02, 13.95, 14.75], [0.0, 15.65, 14.86], [2.0, 16.08, 16.51], [0.01, 17.74, 16.67], [-0.07, 14.51, 17.26], [-0.11, 12.11, 18.21], [1.87, 15.92, 19.23], [1.87, 12.65, 19.72], [-0.17, 14.28, 19.78], [0.65, 3.88, 38.2], [0.65, 6.29, 36.77], [2.66, 5.05, 34.8], [0.65, 3.81, 32.78], [2.66, 2.59, 31.37], [2.67, 5.0, 29.06], [0.65, 3.79, 27.66], [0.53, 6.18, 25.55], [2.35, 5.01, 23.33], [0.26, 4.08, 21.65], [2.67, 0.24, 38.2], [2.67, 2.65, 36.77], [0.64, 1.41, 34.8], [2.67, 0.17, 32.78], [-1.38, 17.16, 31.37], [0.65, 1.36, 29.06], [2.67, 0.15, 27.66], [2.65, 2.58, 25.58], [0.65, 1.26, 23.73], [2.69, 0.04, 22.5], [-1.37, 14.8, 38.2], [-1.37, 17.21, 36.77], [0.64, 15.97, 34.8], [-1.37, 14.73, 32.78], [0.64, 13.52, 31.37], [0.65, 15.92, 29.06], [-1.37, 14.71, 27.66], [-1.26, 17.09, 25.69], [1.01, 15.75, 23.58], [-0.94, 14.54, 22.18], [0.65, 11.16, 38.2], [0.65, 13.57, 36.77], [-1.38, 12.33, 34.8], [0.65, 11.09, 32.78], [2.66, 9.88, 31.37], [-1.37, 12.28, 29.06], [0.65, 11.07, 27.66], [0.7, 13.46, 25.69], [-1.27, 12.24, 23.7], [0.72, 11.05, 22.23], [2.67, 7.52, 38.2], [2.67, 9.93, 36.77], [0.64, 8.69, 34.8], [2.67, 7.45, 32.78], [0.64, 6.24, 31.37], [0.65, 8.64, 29.06], [2.67, 7.43, 27.66], [2.59, 9.84, 25.69], [0.46, 8.66, 23.67], [2.41, 7.54, 22.21]], "largest_force_eV_per_A": 0.012}, "notes_on_the_results": {"warnings": ["SrSn₂As₂ has few states at its Fermi level, which its faces, strain or doping can therefore move, and it's calculated without spin–orbit coupling. On this k-mesh its slab shows a gap of 0.27 eV, within which that level is unsure, and the standard errors allow half of it."]}, "run_times": ["structure search with the learned potential PET-MAD and D3 (113 atoms): 230 s on 16 vCPUs (AMD EPYC).", "r²SCAN+rVV10 relaxation of a slab in our DFT code, 3 runs (50 to 113 atoms): 85 to 445 s each on 16 vCPUs (AMD EPYC).", "r²SCAN+rVV10 single point of a slab in our DFT code (113 atoms): 535 s on 60 vCPUs (Intel Xeon).", "r²SCAN+rVV10 single point of a slab in our DFT code, 2 runs (50 to 63 atoms): 176 to 303 s each on 16 vCPUs (AMD EPYC)."]}